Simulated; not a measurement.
{"formula": "C6H2N2S2", "space_group": "P-1", "property": "electric field gradients and quadrupole couplings", "method": {"name": "r²SCAN+rVV10", "program": "dft", "known_error": "In our tests on 74 crystals, 83 quadrupole couplings of various elements lay typically 10% from the measured ones, and within 25% four times in five, though small ones can be far off."}, "notes": ["The gradients are for atoms at rest. Vzz is the tensor's principal value of largest size. A coupling is the size of eQVzz/h, for the isotope's tabulated quadrupole moment Q (Stone, IAEA, INDC(NDS)-0833, 2021). A site's number counts its element's sites in the structure's order.", "Our tests had no ²H, and no ¹⁴N in a molecule. Where water or a CH₃, NH₃ or NH₄ group turns, a measured coupling is an average, and can be far smaller.", "The remaining notes are on the crystal's structure and ground state.", "In a crystal of molecules, the gap in r²SCAN+rVV10 was typically 35 to 45% narrower than by G₀W₀ in our tests."], "values": {"sites": {"C1": {"Vzz_1e21_V_per_m2": -1.92, "asymmetry": 0.46}, "C2": {"Vzz_1e21_V_per_m2": -3.3, "asymmetry": 0.1}, "C3": {"Vzz_1e21_V_per_m2": -2.84, "asymmetry": 0.33}, "C4": {"Vzz_1e21_V_per_m2": -2.7, "asymmetry": 0.11}, "C5": {"Vzz_1e21_V_per_m2": -2.58, "asymmetry": 0.2}, "C6": {"Vzz_1e21_V_per_m2": -3.31, "asymmetry": 0.07}, "H1": {"Vzz_1e21_V_per_m2": 2.79, "asymmetry": 0.07, "isotope": "2H", "quadrupole_coupling_size_MHz": 0.193, "highest_NQR_line_MHz": 0.148}, "H2": {"Vzz_1e21_V_per_m2": 2.8, "asymmetry": 0.07, "isotope": "2H", "quadrupole_coupling_size_MHz": 0.193, "highest_NQR_line_MHz": 0.148}, "N1": {"Vzz_1e21_V_per_m2": -7.42, "asymmetry": 0.59, "Vzz_axis": "towards a neighbouring C", "isotope": "14N", "quadrupole_coupling_size_MHz": 3.67, "highest_NQR_line_MHz": 3.29}, "N2": {"Vzz_1e21_V_per_m2": -7.47, "asymmetry": 0.57, "Vzz_axis": "towards a neighbouring C", "isotope": "14N", "quadrupole_coupling_size_MHz": 3.69, "highest_NQR_line_MHz": 3.3}, "S1": {"Vzz_1e21_V_per_m2": 18.4, "asymmetry": 0.62, "isotope": "33S", "quadrupole_coupling_size_MHz": 30.8, "highest_NQR_line_MHz": 16.4}, "S2": {"Vzz_1e21_V_per_m2": 18.3, "asymmetry": 0.61, "isotope": "33S", "quadrupole_coupling_size_MHz": 30.6, "highest_NQR_line_MHz": 16.2}}}, "structure": {"cell": {"a": 5.559, "b": 8.027, "c": 8.646, "alpha": 109.85, "beta": 104.28, "gamma": 107.03}, "sites": [["C", "2i", -0.0036, -0.0039, 0.2516], ["C", "2i", 0.0441, 0.2619, 0.1686], ["C", "2i", 0.1593, 0.1722, 0.2608], ["C", "2i", 0.1816, 0.3115, 0.7082], ["C", "2i", 0.4033, 0.3065, 0.8085], ["C", "2i", 0.441, 0.2622, 0.3621], ["H", "2i", 0.1761, 0.4211, 0.663], ["H", "2i", 0.3877, 0.5893, 0.1406], ["N", "2i", 0.0549, 0.6697, 0.9129], ["N", "2i", 0.3267, 0.6664, 0.5525], ["S", "2i", 0.1277, 0.8748, 0.3535], ["S", "2i", 0.3503, 0.114, 0.8625]], "relaxed_in": "r²SCAN+rVV10", "starting_structure": "a measured one from the Crystallography Open Database"}, "ground_state": {"method": "r²SCAN+rVV10", "program": "dft", "energy_above_hull_meV_per_atom": 402, "magnetic_order": "none"}, "notes_on_the_results": {"notes": ["By Löwdin's projections, N1's p orbital along the axis of Vzz holds 1.48 electrons, and the two across it 1.13 each on average; N2's p orbital along the axis of Vzz holds 1.48 electrons, and the two across it 1.13 each on average. These counts move charge from anions to cations, so they compare only between sites with like neighbours, and to about 0.03 electron. In our tests such counts followed large changes of a gradient, but not always those of about 10%.", "The remaining notes are on the crystal's structure and ground state.", "Its volume ends 6% smaller than in the measured structure from which it began. The calculation leaves out thermal and zero-point expansion."]}, "run_times": {"this_property": ["r²SCAN+rVV10 single point with electric field gradients (24 atoms, 140 k-points): 12 s on 16 vCPUs (AMD EPYC).", "r²SCAN+rVV10 single point (24 atoms, 140 k-points): 19 s on 16 vCPUs (AMD EPYC).", "Together these used 8.3 vCPU-minutes."]}}